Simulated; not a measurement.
{"title": "Diffusion of Zn through Ta₂AlC, by Al vacancies", "series": ["Guests in Ta₂AlC, on the Al site", "Zn in conducting carbides, on a metal's site"], "method": "Plane-wave PAW DFT in our DFT code, in a neutral periodic cell of the ideal crystal, of fixed size, at 0 K, with no zero-point energy or spin–orbit coupling. The learned potential PET-OMat-S 1.0 proposed starting structures, and gives none of the values. r²SCAN relaxed them with quicker settings: a 2×2×2 k-mesh, a smearing of 0.2 eV, coarser grids, larger cores for a host's late metals, and plane waves that fade out around 390 eV. r²SCAN's energies are single points at those structures, on a 6×6×5 mesh (interpolated from a coarser one) with that cutoff at 390 eV and a search for lower electronic and magnetic states, and are extrapolated from a smearing of 0.1 eV to none. PBEsol, RPBE and optB86b-vdW gave single points on the coarse mesh, with spin only where r²SCAN has moments and with those structures stretched to each one's own lattice, and take r²SCAN's correction for the mesh. Tantalum has 13 valence electrons.", "search": "The potential found 11 forms and tried 48 paths between them. r²SCAN then made 11 relaxations, screened the saddles that could matter by single points, and made 5 climbing-image elastic bands, from bent starts. No saddle's vibrations were calculated. The search allows one vacancy, within 6.1 Å of the guest, and at most one host atom on a wrong site, so it leaves out clusters of vacancies. This is diffusion through the perfect lattice, while in a real film grain boundaries are often much faster.", "definitions": "The migration barrier is the highest saddle of the lowest path found on which the guest can travel without end, over the defect's lowest form. The pair has to travel as a whole, so the vacancy must also get round the guest, or leave it and come back. A binding energy is positive where the two attract. The activation energies are the highest saddle over the lone guest on its site, with and without the cost of making the vacancy, and hold at low temperature while few guests are paired. But where a vacancy costs less than the binding energy, most guests on these sites are paired in equilibrium, so the one with equilibrium vacancies counts from the pair, and equals the migration barrier. Clusters aren't allowed for. A guest that prefers another sort of site has to pay that difference too. A removed host atom joins its own pure element (body-centred cubic Ta; face-centred cubic Al; diamond), so energies for different sites aren't for one equilibrium. A relaxation volume is by how much the defect would swell the crystal at a fixed shape (which the bulk modulus also assumes), and directions are on the conventional cell's three axes.", "known_errors": "Against measurements, the main method's activation energies with equilibrium vacancies, taken at a pure element's chemical potential or midway between the two and not at these records' narrower limits, were 51% off on average (2.25 eV, and at worst 101% too high, for Mo in MoSi₂) for 10 cases in TiC, ZrC, NbC, NiAl, MoSi₂, TiSi₂, CoSi₂ and TiN, and 9 were too high. That misses our mark for the values. The other functionals erred alike. The cell's size and the search's limits explain a part. The rest, which wasn't tested, is probably that real samples are off stoichiometry, and diffuse by clusters of defects or along boundaries. So diffusion in a real film may be many decades faster. The barrier wasn't checked apart from the other terms. In tests, a final mesh 1.6 times as dense moved 9 barriers by 0.01 eV on average (0.4% of their size, and 0.03 eV at most), and 21 vacancies' formation energies by 0.03 eV on average (1.4% of their size, and 0.13 eV at most). Cells of twice the size moved 14 barriers by 0.09 eV on average (3.0% of their size, and 0.39 eV at most), and 12 vacancies' formation energies by 0.07 eV on average (2.3% of their size, and 0.29 eV at most). VASP in our DFT code's place moved 7 barriers by 0.01 eV on average (0.3% of their size, and 0.02 eV at most), and 4 vacancies' formation energies by 0.01 eV on average (0.3% of their size, and 0.02 eV at most). The search can miss a lower path or form. Of 53 routes that a test searched again, twice as hard and with other potentials, 4 ended with a saddle or a resting form over 0.1 eV lower, and 2 with one that much higher, by up to 23% of the barrier. Binding energies are less sure in proportion. The denser mesh moved 7 of them by 0.03 eV on average (9% of their size, and 0.06 eV at most), and the larger cells moved 10 by 0.04 eV (10%, and 0.14 eV at most).", "host": {"name": "Ta₂AlC", "structure": "layered MAX phase", "space_group": "P6_3/mmc (194)", "r²SCAN lattice constants, Å": [3.076, 3.076, 13.93], "r²SCAN bulk modulus, GPa": 205, "supercell": "128 sites, at least 12.3 Å from their images", "formation energy, eV per atom": {"r²SCAN": -0.62, "PBEsol": -0.58, "RPBE": -0.56, "optB86b-vdW": -0.57}}, "values": {"migration barrier, eV": {"r²SCAN": 0.66, "PBEsol": 0.69, "RPBE": 0.64, "optB86b-vdW": 0.65}, "vacancy's formation energy, eV": {"against pure Al": {"r²SCAN": 2.94, "PBEsol": 3.01, "RPBE": 2.71, "optB86b-vdW": 2.92}}, "activation energy with equilibrium vacancies, eV": {"against pure Al": {"r²SCAN": 3.67, "PBEsol": 3.74, "RPBE": 3.4, "optB86b-vdW": 3.62}}, "binding energy of the lowest pair, eV": {"r²SCAN": -0.07, "PBEsol": -0.05, "RPBE": -0.05, "optB86b-vdW": -0.05}, "activation energy at a fixed concentration of vacancies, eV": {"r²SCAN": 0.73, "PBEsol": 0.73, "RPBE": 0.69, "optB86b-vdW": 0.71}, "r²SCAN binding energy of a pair 5.33 Å apart, eV": -0.07, "the path's highest hop that moves the guest": {"in which": "the guest moves 2.88 Å", "its top over the lowest pair, eV": {"r²SCAN": 0.53, "PBEsol": 0.58, "RPBE": 0.54, "optB86b-vdW": 0.56}}, "directions": "That barrier is for travel within the (0 0 1) plane or any equivalent. No way in all three dimensions was established. A vacancy that goes further than 6.1 Å from the guest wasn't tried, and might open more directions at that barrier.", "agreement": "r²SCAN, PBEsol, RPBE and optB86b-vdW put the migration barrier from 0.64 to 0.69 eV, a spread of 8% of r²SCAN's value."}, "rates": {"about": "Each is log₁₀ of a rate in s⁻¹, as ν exp(−E/kT) with that functional's energy. ν is 3.8 THz, the frequency in a sine-shaped well of the limiting hop's r²SCAN height, length and mass. That leaves out the entropy and the number of equivalent hops, which can add two or more decades, and an error of 0.1 eV is 0.75 decades at 400 °C.", "one pair's passages over the highest saddle": {"100 °C": {"r²SCAN": 3.6, "PBEsol": 3.3, "RPBE": 3.9, "optB86b-vdW": 3.8}, "400 °C": {"r²SCAN": 7.6, "PBEsol": 7.4, "RPBE": 7.8, "optB86b-vdW": 7.7}, "800 °C": {"r²SCAN": 9.5, "PBEsol": 9.4, "RPBE": 9.6, "optB86b-vdW": 9.5}}}, "the lowest form, in r²SCAN": {"form": "The guest is on a site of Al, 0.01 Å from its centre. Empty site: Al (5.3 Å from the guest).", "guest's nearest atoms' distances, Å": {"Ta": [2.84, 2.84, 2.84, 2.84, 2.86, 2.86], "Al": [3.06, 3.06, 3.06, 3.06, 3.06, 3.06]}, "guest's moment, μB": 0.0, "relaxation volume, Å³": -0.9, "atoms around the guest (x y z from it, Å)": "Ta 1.54 0.87 2.22; Ta -1.54 0.87 -2.22; Ta 1.54 0.87 -2.22; Ta -1.54 0.87 2.22; Ta 0.00 -1.79 2.23; Ta 0.00 -1.79 -2.23; Al -3.06 0.00 0.00; Al 3.06 0.00 0.00; Al -1.52 -2.65 0.00; Al 1.52 -2.65 0.00; Al -1.47 2.68 0.00; Al 1.47 2.68 0.00"}, "the highest saddle, in r²SCAN": {"on a hop in which": "an atom of Al moves 2.91 Å", "that atom's nearest atoms' distances, Å": {"Al": [2.55, 2.89], "Ta": [2.66, 2.66, 2.98, 2.98, 3.03, 3.03]}, "guest's nearest atoms' distances, Å": {"Ta": [2.82, 2.82, 2.83, 2.83, 2.87, 2.87], "Al": [3.0, 3.04, 3.06, 3.1, 3.11]}, "guest's moment, μB": 0.0, "relaxation volume, Å³": 0.9, "atoms around the guest (x y z from it, Å)": "Ta -1.56 0.86 2.19; Ta -1.56 0.86 -2.19; Ta 1.53 0.85 -2.22; Ta 1.53 0.85 2.22; Ta 0.00 -1.82 2.22; Ta 0.00 -1.82 -2.22; Al 1.45 2.63 0.00; Al -3.02 -0.29 0.00; Al 3.06 0.00 0.00; Al 1.53 -2.70 0.00; Al -1.49 -2.73 0.00"}, "path": {"about": "Energies here are r²SCAN's with the quicker settings, over form A, which is the lowest with the final ones. These hops can be repeated without end, and each round advances the guest by 2.66 Å along [1 2 0] on average.", "forms": {"A": {"energy, eV": 0.0, "form": "The guest is on a site of Al, 0.01 Å from its centre. Empty site: Al (5.3 Å from the guest)."}, "B": {"energy, eV": -0.01, "form": "The guest is on a site of Al, 0.02 Å from its centre. Empty site: Al (5.3 Å from the guest)."}, "C": {"energy, eV": 0.08, "form": "The guest is on a site of Al, 0.1 Å from its centre. Empty site: Al (3.0 Å from the guest)."}}, "hops": [{"from": "B", "to": "C", "in which": "an atom of Al moves 2.91 Å", "top, eV": 0.67}, {"from": "C", "to": "C", "in which": "an atom of Al moves 2.88 Å", "top, eV": 0.56}, {"from": "C", "to": "C", "in which": "the guest moves 2.88 Å", "top, eV": 0.53}, {"from": "C", "to": "B", "in which": "an atom of Al moves 2.91 Å", "top, eV": 0.67}]}, "run_times": ["r²SCAN relaxation of the perfect supercell, in our DFT code (128 atoms): 80 s on 16 vCPUs (AMD EPYC).", "r²SCAN single points at the full cutoff, on the fine mesh with a search for lower electronic states, and on the coarse mesh, in our DFT code, 2 runs (127 to 128 atoms): 468 to 488 s each on 32 vCPUs (AMD EPYC).", "single points in PBEsol, RPBE, optB86b-vdW, in our DFT code, 2 runs (127 to 128 atoms): 179 to 204 s each on 8 vCPUs (AMD EPYC, Intel Xeon).", "relaxations of a reference crystal or molecule in each functional, in our DFT code, 10 runs (1 to 8 atoms): 4 to 43 s each on 8 vCPUs (AMD EPYC, Intel Xeon).", "a search for forms and paths with the learned potential PET-OMat-S 1.0, which only proposes structures (127 atoms): 430 s on 8 vCPUs (Intel Xeon).", "a stretch of the search for the lowest path, which is many r²SCAN relaxations and elastic bands, in our DFT code (127 atoms): 126 s on one H100.", "r²SCAN single points at the full cutoff, on the fine mesh with a search for lower electronic states, and on the coarse mesh, in our DFT code, 8 runs (127 to 128 atoms): 32 to 42 s each on one H100.", "single points in PBEsol, RPBE, optB86b-vdW, in our DFT code, 2 runs (127 to 128 atoms): 11 to 37 s each on one H100.", "a search for single sites' forms with the learned potential PET-OMat-S 1.0, which only proposes structures, 2 runs (127 to 128 atoms): 128 to 206 s each on 4 vCPUs (AMD EPYC).", "r²SCAN relaxations of one site, in our DFT code, 2 runs (127 to 128 atoms): 92 to 257 s each on 8 vCPUs (AMD EPYC, AMD EPYC 9755)."]}